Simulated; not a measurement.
{"formula": "Ba2As2TeO9", "space_group": "P-1", "property": "relaxed structure and formation energy", "method": {"name": "r²SCAN", "program": "dft", "known_error": "On oxides and halides in our tests, it missed measured formation enthalpies by 0.07 eV per atom and volumes by 1% on average. Its competing phases and elements may have used any of our builds. Put on one zero, their energies agreed within 0.13 meV per atom in nine of ten, but about one magnetic run in fifty ended in another state."}, "notes": ["A learned potential took the relaxation's first steps, and DFT finished it. No distortion of lower symmetry was looked for, except any that an order of spins or orbitals brings, so the crystal may be unstable against one.", "The values with spin–orbit coupling rest on a further run, with no atom moved. All the others leave it out.", "The hull is built from a list of measured and predicted phases of these elements, in the same method. Most of those were relaxed by a learned potential and then loosely by DFT, which in a few left the potential's cell as it was.", "A label such as Ba1 counts that element's sites, in the structure's order.", "Our list of phases has no other structure of this formula, so none was compared.", "The gap in r²SCAN is typically 20 to 30% too narrow, by our tests."], "structure": {"cell": {"a": 7.175, "b": 7.499, "c": 9.146, "alpha": 77.16, "beta": 80.8, "gamma": 76.57}, "sites": [["Ba", "2i", 0.1126, 0.3818, 0.2388], ["Ba", "2i", 0.3691, 0.8032, 0.4171], ["As", "2i", 0.1393, 0.1203, 0.6448], ["As", "2i", 0.3736, 0.5158, 0.8154], ["Te", "2i", 0.357, 0.8912, 0.9547], ["O", "2i", 0.0499, 0.7028, 0.3456], ["O", "2i", 0.0728, 0.9142, 0.6722], ["O", "2i", 0.1817, 0.5233, 0.9424], ["O", "2i", 0.288, 0.1535, 0.4826], ["O", "2i", 0.2938, 0.1111, 0.779], ["O", "2i", 0.3319, 0.5139, 0.6416], ["O", "2i", 0.3809, 0.074, 0.0937], ["O", "2i", 0.4361, 0.6647, 0.1415], ["O", "2i", 0.4723, 0.7099, 0.8057]], "relaxed_in": "r²SCAN", "before_relaxation": {"source": "a guess, made by putting other elements into another crystal's structure, and relaxing or resizing it with learned potentials", "space_group": "P-1", "cell": {"a": 7.204, "b": 7.56, "c": 9.173, "alpha": 77.16, "beta": 80.32, "gamma": 75.65}, "sites": [["Ba", "2i", 0.1051, 0.3819, 0.2402], ["Ba", "2i", 0.3672, 0.8017, 0.4199], ["As", "2i", 0.143, 0.121, 0.6424], ["As", "2i", 0.3767, 0.5141, 0.8181], ["Te", "2i", 0.3605, 0.8914, 0.9533], ["O", "2i", 0.0487, 0.7027, 0.3462], ["O", "2i", 0.0804, 0.9151, 0.6692], ["O", "2i", 0.1842, 0.5252, 0.946], ["O", "2i", 0.2885, 0.1549, 0.4782], ["O", "2i", 0.301, 0.1098, 0.773], ["O", "2i", 0.3311, 0.5153, 0.6452], ["O", "2i", 0.3774, 0.076, 0.0945], ["O", "2i", 0.4358, 0.6721, 0.143], ["O", "2i", 0.4809, 0.7013, 0.8095]]}}, "values": {"formation_energy_eV_per_atom": -2.028, "energy_above_hull_meV_per_atom": 0, "cohesive_energy_eV_per_atom": 4.72, "band_gap_eV": 4.28, "gap_is_direct": true, "least_direct_gap_eV": 4.28, "density_g_per_cm3": 4.99, "volume_Å3_per_atom": 16.56, "magnetic_order": "none", "formation_energy_with_spin_orbit_eV_per_atom": -2.023, "band_gap_with_spin_orbit_eV": 4.25, "least_direct_gap_with_spin_orbit_eV": 4.25, "dimensions_of_bonding": 3, "is_polar": false, "nearest_neighbours_Å": {"As–O": 1.65, "Te–O": 1.93, "Ba–O": 2.67}, "neighbours": {"Ba1": "8 O at 2.69 to 3.18 Å [1 more O at 3.39 Å]", "Ba2": "9 O at 2.67 to 3.19 Å [1 more O at 3.48 Å]", "As1 and As2": "4 O at 1.65 to 1.76 Å [AsO₄ tetrahedron, angles 101 to 116°]", "Te": "5 O at 1.93 to 2.17 Å", "O1, O2 and O3": "1 As at 1.65 to 1.68 Å and 2 Ba at 2.69 to 3.02 Å", "O4 and O6": "1 As at 1.67 to 1.69 Å and 3 Ba at 2.67 to 3.18 Å", "O5, O8 and O9": "1 As at 1.71 to 1.76 Å, 1 Te at 2.05 to 2.17 Å (As–O–Te 120 to 138°) and 1 Ba at 2.86 to 2.88 Å", "O7": "2 Te at 1.93 and 2.12 Å (105° apart) and 2 Ba at 3.05 and 3.19 Å"}, "shortest_distances_of_other_pairs_Å": {"Ba–As": 3.46}, "lowest_mixture_of_other_formulas": [{"formula": "Ba2As2O7", "space_group": "P-1", "share_of_atoms": 0.786, "formation_energy_eV_per_atom": -2.28, "structure_is_from": "the Materials Project"}, {"formula": "TeO2", "space_group": "P4_32_12", "share_of_atoms": 0.214, "formation_energy_eV_per_atom": -1.056, "structure_is_from": "the Materials Project"}], "energy_above_that_mixture_meV_per_atom": -10}, "notes_on_the_results": {"notes": ["Through its 8 O, Ba1 shares edges with 3 Ba, 1 As and 1 Te, and corners with 3 Ba, 5 As and 1 Te. Through its 9 O, Ba2 shares edges with 4 Ba, 3 As and 2 Te, and corners with 3 Ba and 2 As. Through its 4 O, As1 shares edges with 2 Ba, and corners with 4 Ba and 1 Te. Through its 4 O, As2 shares edges with 2 Ba, and corners with 3 Ba and 2 Te. Through its 5 O, Te shares edges with 3 Ba and 1 Te, and corners with 1 Ba and 3 As.", "The formation energy is relative to bcc Ba, black As (not its usual form), trigonal Te and O₂ molecules.", "The relaxed crystal is itself among the listed phases, one built by analogy with a form of Ba₂P₂TeO₉.", "No moments survive from a start with parallel spins.", "The band gap is direct, at the zone-boundary point k = (0.5, 0.5, 0). The valence bands are as high at a point near k = (0.43, 0.5, 0.25), to within 0.01 eV. Here k is in the reciprocal axes of the conventional cell."]}, "run_times": {"relaxation_and_ground_state": ["The learned potential PET-MAD, first guess at the structure, which DFT may not use (28 atoms): 29 s on 4 vCPUs (AMD EPYC).", "r²SCAN single point, 2 runs (28 atoms): 13 s (24 k-points, spin-polarised) and 19 s (96 k-points) on 16 vCPUs (AMD EPYC).", "r²SCAN single point (28 atoms, 18 k-points): 17 s on 4 vCPUs (AMD EPYC).", "r²SCAN relaxation (28 atoms, 24 k-points, 8 steps): 21 s on 16 vCPUs (AMD EPYC).", "r²SCAN single point with band energies, 2 runs (28 atoms, 24 k-points): 17 s (bands at 40 k-points) and 33 s (bands at 91 k-points) on 16 vCPUs (AMD EPYC).", "r²SCAN+SOC single point with band energies (28 atoms, 18 k-points, bands at 14 k-points): 37 s on 16 vCPUs (AMD EPYC).", "Together these used 40 vCPU-minutes."]}}